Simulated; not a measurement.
{"formula": "PuAl4", "space_group": "Imma", "property": "relaxed structure and formation energy", "method": {"name": "r²SCAN", "program": "dft", "known_error": "On compounds of Pa to Cm in our tests, with or without rVV10, it missed over 50 measured formation enthalpies by 0.07 to 0.08 eV per atom and 147 volumes by 2.2% on average."}, "notes": ["A learned potential took the relaxation's first steps, and DFT finished it. No distortion of lower symmetry was looked for, except any that an order of spins or orbitals brings, so the crystal may be unstable against one.", "The values with spin–orbit coupling rest on a further run, with no atom moved and the spins started along c. All the others leave it out. With Pa to Cm we haven't tested the coupling's effect on the formation energy, which can differ much between functionals.", "The hull is built from a list of measured and predicted phases of these elements, in the same method. Most of those were relaxed by a learned potential and then loosely by DFT, which in a few left the potential's cell as it was.", "In our tests the cohesive energies of Th to Cm missed by up to 1 eV per atom.", "The density takes Pu's mass number as 244.", "The states at the Fermi level are averaged over about 0.1 eV.", "A label such as Al1 counts that element's sites, in the structure's order.", "The formation energy is relative to distorted δ-Pu (not its usual form, antiferromagnetic in r²SCAN, unlike the real metal) and fcc Al.", "A partly filled 5f shell has several states in r²SCAN, and a calculation can end in one that is up to 0.1 eV per atom above the lowest, with another gap and another ranking of the magnetic orders. In our tests, r²SCAN's volumes for metals with moments on plutonium ran from 6% too small to 10% too large.", "The moments on plutonium are the spins alone, without the orbital moment, which opposes the spin and is usually as large or larger. The real moments on plutonium, and their order, may be quite different, and in many such metals they vanish. With five 5f electrons plutonium's real moment is about 1 μB at most, and with six it is zero, so a larger spin here doesn't mean a larger real moment.", "Plutonium has no stable isotope, so this crystal is radioactive.", "DFT can miss strong correlation in the 5f bands of plutonium, so the real states at the Fermi level may be quite different.", "r²SCAN can give a metal moments that are too large, or that the real one lacks, and can choose the wrong order."], "caution": "Some of these results are doubtful; see the notes after them.", "values": {"formation_energy_eV_per_atom": -0.322, "energy_above_hull_meV_per_atom": 2, "cohesive_energy_eV_per_atom": 3.84, "band_gap_eV": 0.0, "states_at_fermi_level_per_eV_per_atom": 0.67, "unenhanced_sommerfeld_coefficient_mJ_per_K2_per_mol_of_atoms": 1.57, "density_g_per_cm3": 6.22, "volume_Å3_per_atom": 18.81, "magnetic_order": "antiferromagnetic", "kind_of_order_is_decided_in_this_method": true, "net_moment_μB_per_formula_unit": 0.0, "formation_energy_with_spin_orbit_eV_per_atom": -0.326, "band_gap_with_spin_orbit_eV": 0.0, "states_at_fermi_level_with_spin_orbit_per_eV_per_atom": 0.79, "dimensions_of_bonding": 3, "is_polar": false, "nearest_neighbours_Å": {"Al–Al": 2.61, "Pu–Al": 3.04}, "neighbours": {"Pu": "13 Al at 3.04 to 3.14 Å", "Al1": "8 Al (2 at 2.73, 4 at 3.11 and 2 at 3.12 Å, the nearest two 180° apart) and 4 Pu at 3.10 Å [cuboctahedron]", "Al2": "10 Al (4 at 2.84, 2 at 2.93 and 4 at 3.11 Å) and 3 Pu (1 at 3.10 and 2 at 3.12 Å)", "Al3": "7 Al at 2.61 to 2.93 Å and 3 Pu (2 at 3.04 and 1 at 3.14 Å)"}, "lowest_mixture_of_other_formulas": [{"formula": "Pu3Al11", "space_group": "Immm", "share_of_atoms": 0.933, "formation_energy_eV_per_atom": -0.346, "structure_is_by_analogy": true}, {"formula": "Al", "share_of_atoms": 0.067}], "energy_above_that_mixture_meV_per_atom": 2}, "measured": ["Measured: density 6.02 g/cm³ (UAl4 type, X-ray).", "Measured: density 6.117 g/cm³ (X-ray density).", "Measured: formation enthalpy -181 kJ/mol.", "Measured: formation enthalpy -34.4 kcal/mol (298 K)."], "structure": {"cell": {"a": 4.385, "b": 6.245, "c": 13.735}, "sites": [["Pu", "4e", 0, 0.25, 0.3882], ["Al", "4a", 0, 0, 0], ["Al", "4e", 0, 0.25, 0.6136], ["Al", "8h", 0, 0.0293, 0.8019]], "relaxed_in": "r²SCAN", "before_relaxation": {"source": "a calculated one from the Materials Project", "space_group": "Imma", "cell": {"a": 4.385, "b": 6.23, "c": 13.711}, "sites": [["Pu", "4e", 0, 0.25, 0.3878], ["Al", "4a", 0, 0, 0], ["Al", "4e", 0, 0.25, 0.6143], ["Al", "8h", 0, 0.0293, 0.8021]]}}, "notes_on_the_results": {"notes": ["Learned potentials relaxed some other structures of this formula and put them higher, and DFT didn't calculate them, so one may still be lower. The nearest is in space group I4/mmm, and is estimated to lie about 50 meV per atom higher.", "The relaxed crystal is itself among the listed phases, one from the Materials Project, and the Materials Project or the COD lists a sample in its space group.", "In its magnetic order, a distortion strains the crystal by up to 0.3% and shifts atoms by up to 0.02 Å, which is averaged out in the structure that is given."]}, "run_times": {"relaxation_and_ground_state": ["r²SCAN single point, 3 runs (10 atoms, spin-polarised): from 27 s (240 k-points, light settings) to 86 s (48 k-points) on 4 vCPUs, summing to 2.6 min.", "r²SCAN single point, 11 runs (spin-polarised): from 15 s (10 atoms, 288 k-points, light settings) to 88 s (20 atoms, 294 k-points) on 16 vCPUs (AMD EPYC), summing to 7.4 min.", "r²SCAN relaxation, 3 runs (spin-polarised): from 73 s (10 atoms, 480 k-points, 5 steps) to 2.8 min (20 atoms, 5×5×5 k-mesh, 5 steps) on 16 vCPUs (AMD EPYC), summing to 6.3 min.", "r²SCAN single point with band energies (20 atoms, 294 k-points, bands at 373 k-points, spin-polarised): 2.0 min on 16 vCPUs (AMD EPYC).", "r²SCAN single point with density of states (20 atoms, 4×4×4 k-mesh, 8×8×8 k-mesh for the density of states, spin-polarised): 42 s on 16 vCPUs (AMD EPYC).", "r²SCAN+SOC single point with density of states (20 atoms, 4×4×4 k-mesh, 8×8×8 k-mesh for the density of states): 13 min on 16 vCPUs (AMD EPYC).", "Together these used 8.0 vCPU-hours."]}}